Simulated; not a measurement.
{"formula": "Cd4TeSe3", "space_group": "P-43m", "property": "spin–orbit splittings at the band edges", "method": {"name": "r²SCAN with spin–orbit coupling", "program": "dft", "known_error": "In our tests on 11 semiconductors with no atom heavier than tellurium, r²SCAN's split-off energies were typically 5% under the measured ones (in Carrier and Wei, arXiv:cond-mat/0403409), while its gaps are usually too narrow, and its spin splittings have had only one test against measurement (Sakano et al., arXiv:1205.3005)."}, "notes": ["The bands, and so the gap, were made self-consistent with spin–orbit coupling, with no atom moved.", "The remaining notes are on the crystal's structure and ground state.", "Without spin–orbit coupling, a narrow gap in r²SCAN+rVV10 of a compound of Sb, Te, Hg or Tl can be too wide as well as too narrow.", "With spin–orbit coupling a gap in r²SCAN+rVV10 is usually too narrow, so it needn't be nearer the real one than the gap without."], "values": {"r²SCAN_gap_without_the_coupling_eV": 0.98, "r²SCAN_gap_with_the_coupling_eV": 0.82, "valence_top_at": "Γ", "conduction_bottom_at": "Γ", "valence_split_off_energy_eV": 0.5, "valence_spin_splitting_meV": 0, "conduction_spin_splitting_meV": 0, "conduction_spin_splitting_coefficient_α_eV_Å": "under 0.05"}, "structure": {"cell": {"a": 6.206}, "sites": [["Cd", "4e", 0.2589, 0.2589, 0.2589], ["Te", "1a", 0, 0, 0], ["Se", "3c", 0, 0.5, 0.5]], "relaxed_in": "r²SCAN+rVV10", "starting_structure": "an ordered model of a disordered alloy, made by putting other elements into a structure from the Materials Project or the Crystallography Open Database and relaxing it with the learned potential PET-OMat"}, "ground_state": {"method": "r²SCAN+rVV10", "program": "dft", "energy_above_hull_meV_per_atom": 11, "magnetic_order": "none"}, "notes_on_the_results": {"notes": ["Without the coupling, the valence edge at Γ is a threefold level. With it, the edge there is fourfold, counting spins, and a twofold level lies 504 meV lower, which is the split-off energy.", "Without the coupling, the conduction edge isn't a threefold level that lies clear of the other bands, so it gets no split-off energy.", "Spins at the valence edge: the band's two branches lie within 1 meV of each other. At Γ the level is fourfold, or nearly, so no one linear coefficient describes it.", "Spins at the conduction edge: the band's two branches lie within 1 meV of each other. Near Γ they have no splitting that is linear in k, or one with a coefficient under 0.05 eV Å."]}, "run_times": {"this_property": ["r²SCAN single point, 2 runs (8 atoms): 8 s (54 k-points) and 12 s (256 k-points) on 4 vCPUs (AMD EPYC).", "r²SCAN single point with band energies, 2 runs (8 atoms, 5×5×5 k-mesh): 9 s (bands at 2 k-points) and 17 s (bands at 36 k-points) on 4 vCPUs (AMD EPYC).", "r²SCAN+SOC single point with band energies (8 atoms, 54 k-points, with a search for the band edges over many further k-points): 23 s on 16 vCPUs (AMD EPYC).", "Together these used 9.2 vCPU-minutes."]}}